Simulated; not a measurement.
{"formula": "V5W5Cr2", "space_group": "C2/m", "property": "plasma frequency and Fermi velocity", "method": {"name": "r²SCAN", "program": "The DFT code and BoltzTraP2 26.3.1", "known_error": "In our tests on 28 metals, its plasma frequencies missed the measured ones by 13% in the median and were mostly too high, most of all in the magnets Fe and FeSn, at 1.7 and 2.6 times the measured."}, "notes": ["BoltzTraP2 interpolated the bands from 7280 irreducible k-points. The sums over the Fermi surface are at 300 K, without spin–orbit coupling. The plasma frequency is Drude's, unscreened. All electrons are taken to have one mean free path λ, which isn't calculated. Correlations that make electrons heavier are left out.", "The remaining notes are on the crystal's structure and ground state.", "r²SCAN puts the magnetic metals Cr, Fe and Co too low in energy beside many of their compounds, so one that has been made can seem unstable, most of all where that element is among its competing phases."], "values": {"plasma_frequency_eV": 5.36, "rms_fermi_velocity_1e5_m_per_s": 5.01, "resistivity_times_mean_free_path_1e-16_ohm_m2": 9.27, "lowest_plasma_frequency_eV": 4.88, "highest_plasma_frequency_eV": 5.83, "resistivity_times_mean_free_path_along_best_axis_1e-16_ohm_m2": 7.87, "resistivity_times_mean_free_path_along_worst_axis_1e-16_ohm_m2": 10.9}, "structure": {"cell": {"a": 9.146, "b": 4.273, "c": 9.202, "beta": 110.19}, "sites": [["V", "2a", 0, 0, 0], ["V", "4i", 0.1627, 0, 0.4998], ["V", "4i", 0.2546, 0, 0.2538], ["W", "2d", 0, 0.5, 0.5], ["W", "4i", 0.3314, 0, 0.9973], ["W", "4i", 0.4152, 0, 0.7469], ["Cr", "4i", 0.0808, 0, 0.7492]], "relaxed_in": "r²SCAN", "starting_structure": "a calculated one from the Alexandria database"}, "ground_state": {"method": "r²SCAN", "program": "dft", "energy_above_hull_meV_per_atom": 62, "magnetic_order": "none"}, "notes_on_the_results": {"notes": ["The plasma frequency is 5.83 eV along b, 5.34 at 3° from [101] and 4.88 at 3° from [10−1], with a root mean square of 5.36. On their own k-mesh, these sums have 0.62 states per eV and atom at the Fermi level.", "The resistivity times λ is 7.87 × 10⁻¹⁶ Ω m² along b, 9.51 at 4° from [101] and 10.9 at 5° from [10−1], with a harmonic mean of 9.27."]}, "run_times": {"this_property": ["r²SCAN single point with band energies, 17 runs (12 atoms, 288 k-points): from 16 s (bands at 148 k-points) to 42 s (bands at 1,040 k-points) on 16 vCPUs (AMD EPYC), summing to 8.8 min.", "BoltzTraP2, band interpolation and Boltzmann transport, 4 runs (12 atoms): from 8 s (10 bands, 148 irreducible k-points) to 34 s (11 bands, 2,573 irreducible k-points) on 4 vCPUs (AMD EPYC), summing to 63 s.", "BoltzTraP2, band interpolation and Boltzmann transport (12 atoms, 11 bands, 7,280 irreducible k-points): 3.0 min on 32 vCPUs (AMD EPYC).", "Together these used 4.0 vCPU-hours."]}}